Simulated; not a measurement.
{"series": "S adatoms on metals' bcc (110) faces", "what_changes": "the substrate's metal", "about": "These values are gathered from the members' own records, and the series may have further members that aren't given here. A pair of members is compared in the methods that have both. The methods disagree on it if two put it in opposite orders, each by more than any stated margin, and it's otherwise too close to tell if one is within that margin. Signs are counted likewise. A percentage is null where the mean size is within the margin. Agreement between methods doesn't show that they're right.", "quantities": [{"quantity": "barrier for hopping, in the easiest direction, in eV", "methods_and_checks": ["Plane-wave PAW in the DFT code. Sites and paths were searched on a learned potential that was corrected to each member's first method, and were converged in every semilocal one, while any hybrid's values are single points. A barrier for hopping is the highest saddle on the lowest route that was found from the adatom's lowest site to a copy of it, less that site's energy. On flat faces, mostly of metals, r²SCAN+rVV10's barriers have a median error of 26% against 87 measurements, which misses our mark of 20%."], "members": [{"member": "V(110)", "note": "Its own record lists a doubt.", "PBEsol": 0.472, "r²SCAN+rVV10": 0.598, "RPBE": 0.469}, {"member": "Nb(110)", "r²SCAN+rVV10": 0.622, "PBEsol": 0.659, "RPBE": 0.567}, {"member": "Mo(110)", "r²SCAN+rVV10": 0.716, "PBEsol": 0.688, "RPBE": 0.596}, {"member": "Ta(110)", "r²SCAN+rVV10": 0.715, "PBEsol": 0.712, "RPBE": 0.63}, {"member": "W(110)", "r²SCAN+rVV10": 0.745, "PBEsol": 0.697, "RPBE": 0.606}], "agreement": {"margin": 0.02, "all methods": {"on_each_member's_sign": {"agree": 5, "disagree": 0}, "on_each_pair's_order": {"agree": 7, "disagree": 1, "too_close_to_tell": 2}}, "r²SCAN+rVV10 against PBEsol": {"on_each_member's_sign": {"agree": 5, "disagree": 0}, "on_each_pair's_order": {"agree": 7, "disagree": 0, "too_close_to_tell": 3}, "mean_difference": 0.0336, "mean_absolute_difference_as_percent_of_the_mean_size": 7.5, "mean_absolute_difference_in_changes_between_members_as_percent_of_their_mean_size": 71.6}, "RPBE against PBEsol": {"on_each_member's_sign": {"agree": 5, "disagree": 0}, "on_each_pair's_order": {"agree": 8, "disagree": 0, "too_close_to_tell": 2}, "mean_difference": -0.072, "mean_absolute_difference_as_percent_of_the_mean_size": 11.2, "mean_absolute_difference_in_changes_between_members_as_percent_of_their_mean_size": 36.3}}}, {"quantity": "adsorption energy, in eV", "methods_and_checks": ["Plane-wave PAW in the DFT code. Sites and paths were searched on a learned potential that was corrected to each member's first method, and were converged in every semilocal one, while any hybrid's values are single points. An adsorption energy is from the clean slab and the free atom, and is negative where the atom binds. Against 26 measured adsorption energies of metal atoms, nearly all on metals, r²SCAN+rVV10's median error is 26% (0.53 eV; always guessing the measured median gives 15%), and it binds too strongly in 21. That misses our mark of 10%."], "members": [{"member": "V(110)", "note": "Its own record lists a doubt.", "PBEsol": -6.985, "r²SCAN+rVV10": -6.727, "RPBE": -6.159}, {"member": "Nb(110)", "r²SCAN+rVV10": -6.798, "PBEsol": -6.867, "RPBE": -6.04}, {"member": "Mo(110)", "r²SCAN+rVV10": -6.488, "PBEsol": -6.652, "RPBE": -5.739}, {"member": "Ta(110)", "r²SCAN+rVV10": -7.029, "PBEsol": -7.079, "RPBE": -6.224}, {"member": "W(110)", "r²SCAN+rVV10": -6.609, "PBEsol": -6.734, "RPBE": -5.829}], "agreement": {"margin": 0.02, "all methods": {"on_each_member's_sign": {"agree": 5, "disagree": 0}, "on_each_pair's_order": {"agree": 9, "disagree": 1}}, "r²SCAN+rVV10 against PBEsol": {"on_each_member's_sign": {"agree": 5, "disagree": 0}, "on_each_pair's_order": {"agree": 9, "disagree": 1}, "mean_difference": 0.133, "mean_absolute_difference_as_percent_of_the_mean_size": 1.9, "mean_absolute_difference_in_changes_between_members_as_percent_of_their_mean_size": 46.2}, "RPBE against PBEsol": {"on_each_member's_sign": {"agree": 5, "disagree": 0}, "on_each_pair's_order": {"agree": 10, "disagree": 0}, "mean_difference": 0.865, "mean_absolute_difference_as_percent_of_the_mean_size": 12.6, "mean_absolute_difference_in_changes_between_members_as_percent_of_their_mean_size": 22.8}}}]}